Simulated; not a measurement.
{"formula": "Ce6Mg23Si", "space_group": "Fm-3m", "property": "relaxed structure and formation energy", "method": {"name": "r²SCAN", "program": "dft", "known_error": "On alloys and other crystals with few anions or none in our tests, it missed measured formation enthalpies by 0.05 eV per atom and volumes by 1.5% on average. Its competing phases and elements may have used any of our builds."}, "notes": ["A learned potential took the relaxation's first steps, and DFT finished it. No distortion of lower symmetry was looked for, except any that an order of spins or orbitals brings, so the crystal may be unstable against one.", "The states at the Fermi level are averaged over about 0.1 eV.", "A label such as Mg1 counts that element's sites, in the structure's order.", "The formation energy is relative to fcc Ce, hcp Mg and diamond Si.", "Our list of phases has no other structure of this formula, so none was compared.", "r²SCAN leaves the 4f electron of trivalent Ce at the Fermi level, which can make an insulator a metal. A partly filled 4f shell has several states in r²SCAN, and a calculation can end in one that is up to 0.1 eV per atom above the lowest.", "r²SCAN can give a metal moments that are too large, or that the real one lacks, and can choose the wrong order.", "The moment on Ce is the spin alone, without the orbital moment, which opposes the spin and is usually larger."], "caution": "Some of these results are doubtful; see the notes after them.", "structure": {"cell": {"a": 14.574}, "sites": [["Ce", "24e", 0.2962, 0, 0], ["Mg", "4a", 0, 0, 0], ["Mg", "24d", 0, 0.25, 0.25], ["Mg", "32f", 0.122, 0.122, 0.122], ["Mg", "32f", 0.3284, 0.3284, 0.3284], ["Si", "4b", 0.5, 0.5, 0.5]], "relaxed_in": "r²SCAN", "before_relaxation": {"source": "a measured one from the Crystallography Open Database", "space_group": "Fm-3m", "cell": {"a": 14.586}, "sites": [["Ce", "24e", 0.2936, 0, 0], ["Mg", "4a", 0, 0, 0], ["Mg", "24d", 0, 0.25, 0.25], ["Mg", "32f", 0.1212, 0.1212, 0.1212], ["Mg", "32f", 0.3279, 0.3279, 0.3279], ["Si", "4b", 0.5, 0.5, 0.5]]}}, "values": {"formation_energy_eV_per_atom": -0.128, "energy_above_hull_meV_per_atom": 0, "cohesive_energy_eV_per_atom": 2.39, "band_gap_eV": 0.0, "states_at_fermi_level_per_eV_per_atom": 0.66, "unenhanced_sommerfeld_coefficient_mJ_per_K2_per_mol_of_atoms": 1.54, "density_g_per_cm3": 3.06, "volume_Å3_per_atom": 25.8, "magnetic_order": "ferromagnetic", "kind_of_order_is_decided_in_this_method": false, "net_moment_μB_per_formula_unit": 7.76, "dimensions_of_bonding": 3, "is_polar": false, "nearest_neighbours_Å": {"Ce–Si": 2.97, "Mg–Mg": 2.98}, "neighbours": {"Ce": "1 Si at 2.97 Å and 12 Mg (8 at 3.57 and 4 at 3.71 Å)", "Mg1": "8 Mg at 3.08 Å [cube]", "Mg2": "8 Mg (4 at 2.98 and 4 at 3.18 Å) and 4 Ce at 3.71 Å [icosahedron]", "Mg3": "10 Mg (1 at 3.08, 6 at 3.18 and 3 at 3.55 Å) and 3 Ce at 3.57 Å", "Mg4": "9 Mg (3 at 2.98, 3 at 3.18 and 3 at 3.23 Å) and 3 Ce at 3.57 Å [icosahedron]", "Si": "6 Ce at 2.97 Å [octahedron]"}, "lowest_mixture_of_other_formulas": [{"formula": "CeMg3", "space_group": "Fm-3m", "share_of_atoms": 0.474, "formation_energy_eV_per_atom": -0.096, "structure_is_from": "the Materials Project"}, {"formula": "Ce5Mg41", "space_group": "I4/m", "share_of_atoms": 0.442, "formation_energy_eV_per_atom": -0.053, "structure_is_from": "the Materials Project"}, {"formula": "Ce2MgSi2", "space_group": "P4/mbm", "share_of_atoms": 0.083, "formation_energy_eV_per_atom": -0.673, "structure_is_from": "the Materials Project"}], "energy_above_that_mixture_meV_per_atom": -3}, "measured": ["Measured at 298 K: a = 14.586 Å (Wrubl et al., Inorganic Chemistry, 2015; COD 4344472). The relaxed volume is 0.2% smaller. In the measured cell, the relaxed fractional coordinates put every atom within 0.04 Å of its measured place.", "Measured: volume 25.86 Å³/atom (298 K, diffraction)."], "notes_on_the_results": {"notes": ["The hull is built from a list of measured and predicted phases of these elements, in the same method. Most of those were relaxed by a learned potential and then loosely by DFT, which in a few left the potential's cell as it was. Where a further search of such a phase's structure and magnetic order ended lower and lowers the hull, that result counts.", "The relaxed crystal is itself among the listed phases, one from the Materials Project, and the Materials Project or the COD lists a sample in its space group.", "The magnetic order is undecided, since the lowest states are too close to rank with confidence."]}, "run_times": {"relaxation_and_ground_state": ["The learned potential PET-MAD, first guess at the structure, which DFT may not use (30 atoms): 12 s on 4 vCPUs (Intel Xeon).", "r²SCAN single point, 5 runs (30 atoms): from 33 s (4×4×4 k-mesh, light settings) to 13 min (4×4×4 k-mesh, spin-polarised, light settings) on 4 vCPUs, summing to 24 min.", "r²SCAN single point, 11 runs (spin-polarised): from 87 s (30 atoms, 5×5×5 k-mesh) to 24 min (30 atoms, 4×4×4 k-mesh, light settings) on 16 vCPUs, summing to 77 min.", "r²SCAN single point, 2 runs (spin-polarised): 22 min (30 atoms, 128 k-points) and 23 min (60 atoms, 64 k-points) on 32 vCPUs (AMD EPYC).", "r²SCAN relaxation (30 atoms, 4×4×4 k-mesh, spin-polarised, 4 steps): 11 min on 4 vCPUs (Intel Xeon 6975P-C).", "r²SCAN single point, with its SCF unconverged (30 atoms, 4×4×4 k-mesh, spin-polarised, light settings): 15 min on 4 vCPUs (Intel Xeon 6975P-C).", "r²SCAN single point, with its SCF unconverged (30 atoms, 128 k-points, spin-polarised): 11 min on 16 vCPUs (AMD EPYC).", "r²SCAN single point with band energies (30 atoms, 128 k-points, bands at 32 k-points, spin-polarised): 85 s on 16 vCPUs (AMD EPYC).", "Together these used 51 vCPU-hours."]}}